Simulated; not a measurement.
{"formula": "Mg3FeSi2O8", "space_group": "Pmc2_1", "property": "relaxed structure and formation energy", "method": {"name": "r²SCAN+U (U = 2.5 eV on Fe)", "program": "dft", "known_error": "On oxides and halides with a U in our tests, it missed measured formation enthalpies by 0.03 eV per atom and volumes by 1% on average. Its competing phases and elements may have used any of our builds. Put on one zero, their energies agreed within 0.13 meV per atom in nine of ten, but about one magnetic run in fifty ended in another state."}, "notes": ["A learned potential took the relaxation's first steps, and DFT finished it. No distortion of lower symmetry was looked for, except any that an order of spins or orbitals brings, so the crystal may be unstable against one.", "The hull is built from a list of measured and predicted phases of these elements, in the same method. Most of those were relaxed by a learned potential and then loosely by DFT, which in a few left the potential's cell as it was.", "The energies of the metals with a U, and of O₂, F₂ and Cl₂, each have a shift that is fitted to measured formation enthalpies.", "A label such as Mg1 counts that element's sites, in the structure's order.", "The formation energy is relative to hcp Mg, Fe's fitted energy, diamond Si and O₂'s fitted energy.", "The relaxed crystal is itself among the listed phases, one from the Materials Project.", "Its gap is called direct or indirect in the zone of the magnetic cell, which is twice as large as the crystal's primitive cell and folds its bands.", "In our tests on oxides, the gap in r²SCAN with a U missed measured ones by 0.5 eV on average, and was about as often too wide as too narrow.", "r²SCAN+U can choose the wrong magnetic order, or give one to a crystal that really has none."], "caution": "Some of these results are doubtful; see the notes after them.", "structure": {"cell": {"a": 6.029, "b": 4.757, "c": 10.269}, "sites": [["Mg", "2a", 0, 0.2418, 0], ["Mg", "4c", 0.2502, 0.2518, 0.2773], ["Fe", "2b", 0.5, 0.2691, 0.5557], ["Si", "2a", 0, 0.3212, 0.6846], ["Si", "2b", 0.5, 0.1717, 0.8714], ["O", "2a", 0, 0.018, 0.1858], ["O", "2a", 0, 0.4712, 0.8301], ["O", "2b", 0.5, 0.0195, 0.7263], ["O", "2b", 0.5, 0.4892, 0.3633], ["O", "4c", 0.2129, 0.4726, 0.6142], ["O", "4c", 0.2803, 0.0289, 0.9387]], "relaxed_in": "r²SCAN+U (U = 2.5 eV on Fe)", "before_relaxation": {"source": "a calculated one from the Materials Project", "space_group": "Pmc2_1", "cell": {"a": 6.098, "b": 4.805, "c": 10.425}, "sites": [["Mg", "2a", 0, 0.2434, 0], ["Mg", "4c", 0.2502, 0.2501, 0.2777], ["Fe", "2b", 0.5, 0.2644, 0.5562], ["Si", "2a", 0, 0.322, 0.6847], ["Si", "2b", 0.5, 0.1751, 0.8729], ["O", "2a", 0, 0.0177, 0.1859], ["O", "2a", 0, 0.4715, 0.8298], ["O", "2b", 0.5, 0.0234, 0.7283], ["O", "2b", 0.5, 0.4851, 0.3655], ["O", "4c", 0.2129, 0.473, 0.6144], ["O", "4c", 0.2808, 0.0315, 0.9398]]}}, "values": {"formation_energy_eV_per_atom": -2.922, "energy_above_hull_meV_per_atom": 1, "band_gap_eV": 3.21, "gap_is_direct": true, "least_direct_gap_eV": 3.21, "density_g_per_cm3": 3.53, "volume_Å3_per_atom": 10.52, "magnetic_order": "antiferromagnetic", "kind_of_order_is_decided_in_this_method": true, "net_moment_μB_per_formula_unit": 0.0, "dimensions_of_bonding": 3, "is_polar": true, "nearest_neighbours_Å": {"Si–O": 1.61, "Mg–O": 2.05, "Fe–O": 2.07}, "neighbours": {"Mg1": "6 O at 2.06 to 2.21 Å [MgO₆ octahedron, angles 71 to 110°]", "Mg2": "6 O at 2.05 to 2.14 Å [MgO₆ octahedron, angles 75 to 105°]", "Fe": "6 O at 2.07 to 2.28 Å [FeO₆ octahedron, uneven bonds, angles 71 to 113°]", "Si1 and Si2": "4 O at 1.61 to 1.66 Å [SiO₄ tetrahedron, angles 101 to 116°]", "O1 and O2": "1 Si at 1.61 to 1.66 Å and 3 Mg at 2.06 to 2.18 Å", "O3, O4, O5 and O6": "1 Si at 1.62 to 1.66 Å, 2 Mg at 2.05 to 2.21 Å and 1 Fe at 2.07 to 2.28 Å"}, "shortest_distances_of_other_pairs_Å": {"Mg–Si": 2.69, "Fe–Si": 2.82, "Mg–Mg": 3.01, "Mg–Fe": 3.23, "Si–Si": 3.64}, "lowest_mixture_of_other_formulas": [{"formula": "Mg2SiO4", "space_group": "Pnma", "share_of_atoms": 0.75, "formation_energy_eV_per_atom": -3.164, "structure_is_from": "the Materials Project"}, {"formula": "Fe2SiO4", "space_group": "Pnma", "share_of_atoms": 0.25, "formation_energy_eV_per_atom": -2.203, "structure_is_from": "the Materials Project"}], "energy_above_that_mixture_meV_per_atom": 1}, "notes_on_the_results": {"notes": ["Through its 6 O, Mg1 shares edges with 2 Mg and 1 Si, and corners with 4 Mg (Mg–O–Mg 118 to 124°), 4 Fe and 4 Si. Through its 6 O, Mg2 shares edges with 3 Mg, 1 Fe and 2 Si, and corners with 2 Mg (Mg–O–Mg 118 to 124°), 2 Fe and 2 Si. Through its 6 O, Fe shares edges with 2 Mg and 1 Si, and corners with 8 Mg and 4 Si. Through its 4 O, Si1 shares edges with 3 Mg, and corners with 4 Mg and 2 Fe. Through its 4 O, Si2 shares edges with 2 Mg and 1 Fe, and corners with 4 Mg and 2 Fe.", "Another structure of this formula, one from the Materials Project in space group P2_1/c, lies 1 meV per atom above the crystal, which counts as a tie, and has nearly the same volume.", "Occupations of the d shells' natural orbitals, out of 1 for each spin, with U = 2.5 eV on Fe: Fe, majority 1.00 × 4, 0.99 and minority 0.99, 0.09 × 2, 0.03 × 2.", "The electrons with a U may settle in several states, and this is the lowest that a search found in this cell."]}, "run_times": {"relaxation_and_ground_state": ["The learned potential PET-OMat, first guess at the structure, which DFT may not use (28 atoms): 9 s on 4 vCPUs (Intel Xeon).", "r²SCAN+U single point, 12 runs: from 15 s (28 atoms, 24 k-points, light settings) to 69 s (28 atoms, 36 k-points, spin-polarised) on 4 vCPUs (AMD EPYC), summing to 6.8 min.", "r²SCAN+U single point, 13 runs (spin-polarised): from 15 s (56 atoms, 16 k-points, light settings) to 65 s (56 atoms, 60 k-points) on 16 vCPUs (AMD EPYC), summing to 5.7 min.", "r²SCAN+U search for the lowest filling of the orbitals, 2 runs (8 k-points, spin-polarised, light settings): 50 s (56 atoms) and 76 s (28 atoms) on 4 vCPUs (AMD EPYC).", "r²SCAN+U relaxation (28 atoms, 36 k-points, spin-polarised, 5 steps): 24 s on 16 vCPUs (AMD EPYC).", "r²SCAN+U single point with band energies, 2 runs (56 atoms, 60 k-points, spin-polarised): 62 s (bands at 4 k-points) and 98 s (bands at 42 k-points) on 16 vCPUs (AMD EPYC).", "Together these used 2.9 vCPU-hours."]}}